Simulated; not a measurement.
{"formula": "MgCd4S5", "space_group": "I-4", "property": "point defect", "of": {"defect": "interstitial S"}, "method": {"name": "r²SCAN+rVV10 supercell at one k-point, searched from several starting structures in PBEsol, corrected for its size, and set against HSE06's band edges", "program": "VASP 6.6.1, with our DFT code for the band edges and the permittivity, and pydefect 0.10.1 for the correction"}, "notes": ["Charges from +4 to −2 were calculated, in a supercell of 50 atoms whose images lie 10.9 Å apart. There, at one mean-value k-point, away from Γ, VASP relaxed 26 defect structures with PBEsol, and then, with r²SCAN+rVV10, the best at each charge that the defect held. A relaxation stops, often at its first step in the second functional, once it is predicted to gain under 4 meV more in the first or 8 meV in the second, and that gain is counted. One that runs out of steps may have up to 50 meV left. The size correction (after Kumagai and Oba) uses a static permittivity of 8.2.", "The remaining notes are on the crystal's structure and ground state.", "The gap in r²SCAN+rVV10 is typically 20 to 30% too narrow, by our tests."], "caution": "Some of these results are doubtful; see the notes after them.", "values": {"host_band_gap_eV": 2.58, "stable_charges": [2, 1, 0], "transition_levels": [{"charges": "+2/+1", "above_valence_band_eV": 0.26, "below_conduction_band_eV": 2.33}, {"charges": "+1/0", "above_valence_band_eV": 0.56, "below_conduction_band_eV": 2.02}], "formation_energy_with_fermi_level_at_valence_band_top_eV": {"+3": 1.13, "+2": 0.66, "+1": 0.92, "0": 1.48, "-1": 4.55, "-2": 7.02}, "formation_energy_with_fermi_level_in_mid_gap_eV": 1.48, "growth_for_these_energies": {"favours_the_defect": "most", "chemical_potentials_from_elements_at_0_K_eV": {"S": -0.01}, "in_equilibrium_with": ["the phases into which the crystal would decompose, in its place", "solid MgS from the Materials Project", "solid MgS₂ (structure by analogy)"]}, "opposite_growth": {"chemical_potentials_from_elements_at_0_K_eV": {"S": -1.57}, "in_equilibrium_with": ["the phases into which the crystal would decompose, in its place", "elemental Cd", "solid CdS from the Materials Project"], "adds_to_formation_energy_eV": 1.56}, "unpaired_electrons": {"+2": 0, "+1": 1, "0": 0}, "capture_of_a_carrier": {"charge_before": 1, "captures": "electron", "zero_phonon_line_eV": 2.02, "relaxation_energy_eV": 0.46, "mean_phonon_energy_meV": 37, "huang_rhys_factor": 12.4, "classical_barrier_to_nonradiative_capture_eV": 1.34, "emission_peak_if_radiative_eV": 1.56, "emission_width_at_300_K_eV": 0.39}}, "structure": {"cell": {"a": 9.181, "c": 5.81}, "sites": [["Mg", "2a", 0, 0, 0], ["Cd", "8g", 0.1005, 0.2981, 0.5008], ["S", "2c", 0, 0.5, 0.25], ["S", "8g", 0.0966, 0.8053, 0.7585]], "relaxed_in": "r²SCAN+rVV10", "starting_structure": "a calculated one, made by putting other elements into a structure from the Materials Project or the Crystallography Open Database and relaxing it with the learned potential PET-OMat"}, "ground_state": {"method": "r²SCAN+rVV10", "program": "our DFT code", "energy_above_hull_meV_per_atom": 14, "magnetic_order": "none"}, "notes_on_the_results": {"notes": ["Aligned by the mean electrostatic potential, HSE06's valence-band top lies 0.38 eV below r²SCAN+rVV10's, and its conduction-band bottom 0.23 eV above r²SCAN+rVV10's, whose gap is 1.97 eV with the supercell's settings. Unless it is said below, a deep level stays put while those edges move, so its depth changes by that edge's shift.", "No negative state was found to be stable in the gap (though the crossing (0/−2) lies only 0.19 eV inside the conduction band).", "At a charge of 0, it has 1 S at 2.11 Å, 1 Cd at 2.49 Å and 1 Mg at 2.53 Å, and one S atom has moved 1.0 Å away from it. At a charge of +1, with one unpaired electron and 75% of the atoms' spin on two S, it has 1 S at 2.02 Å, and one S atom has moved 1.1 Å away from it. At a charge of +2, it has 2 S at 2.07 to 2.10 Å, and 2 S atoms have moved 0.8 to 1.0 Å off their sites.", "At a charge of −2 it or the atoms near it can rearrange, but the best such structure that was found misses being stable by 0.37 eV where it comes nearest: it has 1 Mg at 2.51 Å, 5 Cd at 2.58 to 2.80 Å and 2 S at 3.03 Å.", "These energies put the crystal 14 meV per atom above its competing phases of other formulas, which is within the functional's error, so it is taken as level with them, which narrows the chemical potentials' range or fixes them. From its element at 0 K, whatever else that would form, it costs 0.02 eV less.", "At a charge of +1 the defect can capture an electron from the conduction-band bottom, which frees 2.02 eV. The atoms then move, by 3.5 amu^½ Å in mass-weighted distance, and give 0.46 eV to phonons, so the emission peaks at 1.56 eV. Of that relaxation, 0.14 eV is the correction for the cell's size, mostly for the ions' polarisation beyond it. The motion and its forces are only those within the cell. By the forces that set off that motion, the phonons' mean energy is 37 meV, and so the Huang–Rhys factor is 12. That makes the band 0.31 eV wide at half its height in the cold, and 0.39 eV at 300 K. The two states' parabolas cross 1.3 eV up, which is the classical barrier to capture without light. Any error in HSE06's gap passes into these energies. Stiff modes rule the phonons' mean energy, so the Huang–Rhys factor is a lower bound. In our tests in GaN, this method's emission peaks were 0.15 to 0.9 eV too low.", "That near the valence-band top, and at so high a charge, (+2/+1) may not lie in the gap at all, given the error of the correction for the cell's size.", "With the Fermi level at the valence-band top, the formation energy is 2.17 eV at a charge of +4. By these runs that charge is never stable, and in a larger cell the defect may not keep it.", "At a charge of +3, where it isn't stable, the last carriers may be the band's own, which only so small a cell holds near the defect. The size correction reaches 2.2 eV, so the energy at a charge of +3 is less sure. The level (+2/+1) lies inside r²SCAN's own valence band, and would leave the gap if it moved with that edge to HSE06's. Each charge's spin was chosen at a k-point that splits degenerate levels, and in PBEsol unless another came close there, so a higher one may be the true one. Only its likeliest places were calculated, so a lower one may have been missed. Only the nearest neighbours are listed, so longer bonds may be left out. HSE06 often makes so wide a gap too narrow, by a few tenths of an eV or, in the widest, by over 2 eV, so levels may lie further from one edge or both than is given, and one just inside the true gap may be missed. The edges' error also passes into the formation energies of charged states, and of those with a shallow or localised carrier."], "on_the_method": {"known_error": "This sort of defect wasn't checked systematically, but donors' levels deeper than 0.1 eV were 0.4 eV from measured ones on average, and anion vacancies' 0.6 eV; formation energies were 0.5 eV off for Schottky and Frenkel pairs, nearly all in halides, and a like calculation of neutral oxygen vacancies was 0.8 eV off."}}, "run_times": {"this_property": ["Our DFT code, r²SCAN single point, 2 runs (10 atoms): 8 s (45 k-points) and 16 s (160 k-points) on 4 vCPUs (AMD EPYC).", "Our DFT code, r²SCAN single point with band energies, 2 runs (10 atoms, 45 k-points): 8 s (bands at 3 k-points) and 15 s (bands at 42 k-points) on 4 vCPUs (AMD EPYC).", "Our DFT code, HSE06 single point (10 atoms, 45 k-points): 36 s on 16 vCPUs (AMD EPYC).", "Our DFT code, r²SCAN single point with band energies (10 atoms, 5×5×5 k-mesh, bands at 4 k-points): 12 s on 4 vCPUs (AMD EPYC).", "Our DFT code, r²SCAN DFPT Γ-point phonons, permittivity and Born charges with their ground state (10 atoms, 81 k-points, further k-points of its own for the field's response): 50 s on 16 vCPUs (AMD EPYC).", "pydefect, finite-size charge corrections, 29 runs: 2 to 4 s each on 4 vCPUs, summing to 67 s.", "Its runs, timed or not, include those on the perfect crystal, and any on an element, but not those behind its hull of competing phases."]}}